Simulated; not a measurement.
{"formula": "CdInIO6", "space_group": "P-31c", "property": "spin–orbit splittings at the band edges", "method": {"name": "r²SCAN with spin–orbit coupling", "program": "dft", "known_error": "In our tests on 11 semiconductors with no atom heavier than tellurium, r²SCAN's split-off energies were typically 5% under the measured ones (in Carrier and Wei, arXiv:cond-mat/0403409), while its gaps are usually too narrow, and its spin splittings have had only one test against measurement (Sakano et al., arXiv:1205.3005)."}, "notes": ["The bands, and so the gap, were made self-consistent with spin–orbit coupling, with no atom moved.", "The crystal has an inversion, which with time reversal keeps every level twofold, so no band's spins are split.", "The remaining notes are on the crystal's structure and ground state.", "The gap of an oxide of Zn, Cd, In or tetravalent Sn in r²SCAN is often half the real one."], "structure": {"cell": {"a": 5.37, "c": 9.372}, "sites": [["Cd", "2b", 0, 0, 0], ["In", "2c", "1/3", "2/3", 0.25], ["I", "2d", "2/3", "1/3", 0.25], ["O", "12i", 0.038, 0.3817, 0.6361]], "relaxed_in": "r²SCAN", "starting_structure": "a calculated one from the Alexandria database"}, "values": {"r²SCAN_gap_without_the_coupling_eV": 1.75, "r²SCAN_gap_with_the_coupling_eV": 1.76, "valence_top_at": "M", "conduction_bottom_at": "Γ", "valence_spin_splitting_meV": 0, "valence_spin_splitting_coefficient_α_eV_Å": 0, "conduction_spin_splitting_meV": 0, "conduction_spin_splitting_coefficient_α_eV_Å": 0}, "ground_state": {"method": "r²SCAN", "program": "dft", "energy_above_hull_meV_per_atom": 0, "magnetic_order": "none"}, "notes_on_the_results": {"notes": ["Without the coupling, neither edge is a threefold level that lies clear of the other bands, so no split-off energy is given."]}, "run_times": {"this_property": ["r²SCAN+SOC single point with band energies (18 atoms, 48 k-points, with a search for the band edges over many further k-points): 8 s on 16 vCPUs (AMD EPYC)."]}}